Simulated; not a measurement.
{"formula": "SrCaZnSbAs", "space_group": "Cmc2_1", "property": "phonon spectrum", "method": {"name": "harmonic phonons by finite displacements in r²SCAN+rVV10", "program": "The DFT code for the forces and phonopy 4.13 for the interpolation, with our own scripts for the force constants and sums", "known_error": "In our tests of r²SCAN on insulators without moments, the highest optical frequency at Γ, without any longitudinal shift, was typically 1.3% from the measured one (91 crystals) and the entropy at 298 K 1.2% (62), with nine in ten within about 6 and 4%, but one soft polar mode was 30% too low."}, "notes": ["The force constants are from frozen waves at 6 distinct wavevectors, on a superlattice that is at least 8 Å across.", "The LO–TO splitting is from Born charges and ε∞ found by perturbation theory with r²SCAN.", "The optical frequencies at Γ are without the shift of the longitudinal modes.", "On a superlattice under 10 Å across the displacements may be off by 5% or more, since it has few of the long waves on which they rest.", "The sums over the modes are given whether or not the crystal survives to each temperature, and leave out anharmonicity and thermal expansion.", "An instability between the calculated wavevectors could be missed, as could a weak one to a uniform strain.", "The Debye temperature is that of a Debye spectrum with the same mean frequency, and can lie far from the usual one, which rests on the sound waves.", "The dispersion's lines are in the reciprocal axes of the conventional cell, and run from Γ up to the wave that doubles the primitive cell. A point with * is interpolated, which is least sure for the lowest branches, and can make a real mode imaginary. At ζ = 0 the longitudinal modes have their shift for that direction. On a superlattice under 10 Å across, a low mode with * can be off by half or more, as one was in our test of HfVGe.", "Wavevectors q are in the reciprocal axes of the conventional cell. After ≡ comes the shortest equivalent one.", "The values leave out spin–orbit coupling.", "The remaining notes are on the crystal's structure and ground state.", "Without spin–orbit coupling, a narrow gap in r²SCAN+rVV10 of a compound of Sb, Te, Hg or Tl can be too wide as well as too narrow."], "structure": {"cell": {"a": 4.392, "b": 16.537, "c": 7.512}, "sites": [["Sr", "4a", 0, 0.2175, 0], ["Ca", "4a", 0, 0.0285, 0.3551], ["Zn", "4a", 0, 0.4101, 0.1962], ["Sb", "4a", 0, 0.4305, 0.5681], ["As", "4a", 0, 0.1596, 0.609]], "relaxed_in": "r²SCAN+rVV10", "starting_structure": "a calculated one from the Open Quantum Materials Database"}, "values": {"has_imaginary_modes": false, "highest_frequency_cm-1": 236, "optical_frequencies_at_gamma_cm-1": [53, 74, 80, 83, 96, 98, 99, 101, 108, 115, 124, 124, 126, 137, 140, 143, 161, 164, 169, 171, 178, 184, 188, 200, 202, 210, 235], "highest_longitudinal_frequency_at_gamma_cm-1": 236, "frequencies_at_zone_boundary_cm-1": {"q = (1, 0, 0) ≡ (0, 1, 0)": [33, 50, 52, 62, 65, 77, 82, 87, 93, 102, 103, 105, 110, 121, 123, 127, 130, 139, 158, 166, 169, 174, 175, 175, 184, 188, 200, 213, 216, 230], "q = (0, 0, 1/2)": [33, 33, 54, 54, 60, 60, 86, 86, 101, 101, 110, 110, 113, 113, 126, 126, 136, 136, 153, 153, 175, 175, 175, 175, 193, 193, 202, 202, 229, 229], "q = (1, 0, 1/2) ≡ (0, 1, 1/2)": [42, 42, 67, 67, 79, 79, 83, 83, 87, 87, 106, 106, 113, 113, 121, 121, 138, 138, 155, 155, 174, 174, 176, 176, 194, 194, 201, 201, 225, 225], "q = (1/2, 1/2, 1/2)": [47, 47, 76, 76, 85, 85, 95, 95, 99, 99, 117, 117, 125, 125, 130, 130, 135, 135, 154, 154, 166, 166, 179, 179, 187, 187, 209, 209, 214, 214], "q = (1/2, 1/2, 0)": [66, 72, 75, 82, 84, 89, 93, 100, 100, 102, 104, 109, 114, 125, 129, 134, 137, 139, 150, 153, 160, 163, 169, 178, 180, 199, 201, 202, 224, 228]}, "dispersion_cm-1": {"(ζ, 0, 0)": {"ζ = 0": [0, 0, 0, 53, 74, 80, 83, 96, 98, 99, 101, 108, 115, 124, 124, 126, 137, 140, 143, 161, 164, 169, 171, 184, 188, 195, 202, 210, 224, 235], "ζ = 1/2*": [69, 71, 74, 77, 85, 91, 92, 97, 102, 103, 103, 113, 115, 125, 129, 131, 137, 139, 151, 154, 159, 163, 169, 178, 179, 199, 201, 202, 226, 226], "ζ = 1": [33, 50, 52, 62, 65, 77, 82, 87, 93, 102, 103, 105, 110, 121, 123, 127, 130, 139, 158, 166, 169, 174, 175, 175, 184, 188, 200, 213, 216, 230]}, "(0, ζ, 0)": {"ζ = 0": [0, 0, 0, 53, 74, 80, 83, 96, 98, 99, 101, 108, 115, 124, 125, 135, 137, 142, 143, 164, 168, 169, 178, 182, 184, 188, 200, 210, 215, 236], "ζ = 1/2*": [20, 29, 38, 62, 71, 75, 82, 89, 94, 102, 104, 114, 114, 119, 125, 125, 133, 141, 153, 164, 169, 172, 177, 179, 184, 188, 200, 212, 215, 233], "ζ = 1": [33, 50, 52, 62, 65, 77, 82, 87, 93, 102, 103, 105, 110, 121, 123, 127, 130, 139, 158, 166, 169, 174, 175, 175, 184, 188, 200, 213, 216, 230]}, "(0, 0, ζ)": {"ζ = 0": [0, 0, 0, 55, 74, 80, 83, 96, 98, 100, 101, 108, 118, 124, 124, 126, 138, 140, 144, 161, 169, 170, 171, 178, 188, 200, 200, 202, 223, 235], "ζ = 1/4*": [20, 29, 35, 52, 69, 72, 77, 95, 99, 101, 103, 109, 119, 120, 123, 128, 135, 140, 146, 158, 172, 172, 174, 177, 189, 198, 200, 202, 225, 233], "ζ = 1/2": [33, 33, 54, 54, 60, 60, 86, 86, 101, 101, 110, 110, 113, 113, 126, 126, 136, 136, 153, 153, 175, 175, 175, 175, 193, 193, 202, 202, 229, 229]}}, "density_of_states": {"bin_width_cm-1": 20, "percent_of_modes": [0, 2, 5, 9, 12, 15, 14, 9, 11, 10, 8, 4]}, "mean_frequency_cm-1": 133, "mean_frequency_by_element_cm-1": {"Sr": 108, "Ca": 178, "Zn": 124, "Sb": 112, "As": 142}, "debye_temperature_of_the_mean_frequency_K": 255, "widest_gap_cm-1": 0, "zero_point_energy_meV_per_atom": 24.7, "vibrational_free_energy_meV_per_atom": {"50 K": 24, "100 K": 19, "200 K": -5, "298 K": -40, "600 K": -190, "1000 K": -450}, "vibrational_entropy_J_per_K_mol_atoms": {"50 K": 5.0, "100 K": 14.8, "200 K": 29.3, "298 K": 38.7, "600 K": 55.8, "1000 K": 68.5}, "isochoric_heat_capacity_J_per_K_mol_atoms": {"50 K": 9.6, "100 K": 18.3, "200 K": 22.9, "298 K": 24.0, "600 K": 24.7, "1000 K": 24.9}, "isochoric_specific_heat_at_298_K_J_per_g_K": 0.308, "mean_on_site_force_constant_N_per_m": {"Sr": 68, "Ca": 80, "Zn": 66, "Sb": 101, "As": 99}, "rms_displacement_along_one_axis_at_298_K_Å": {"Sr": 0.114, "Ca": 0.104, "Zn": 0.11, "Sb": 0.093, "As": 0.102}, "rms_displacement_along_one_axis_at_0_K_Å": {"Sr": 0.046, "Ca": 0.052, "Zn": 0.049, "Sb": 0.038, "As": 0.044}, "rms_displacement_by_axis_at_298_K_Å": {"Sr": {"a": 0.099, "b": 0.107, "c": 0.135}, "Ca": {"a": 0.096, "b": 0.118, "c": 0.097}, "Zn": {"a": 0.102, "b": 0.108, "c": 0.12}, "Sb": {"a": 0.086, "b": 0.097, "c": 0.095}, "As": {"a": 0.087, "b": 0.096, "c": 0.119}}}, "ground_state": {"method": "r²SCAN+rVV10", "program": "dft", "energy_above_hull_meV_per_atom": 21, "magnetic_order": "none"}, "notes_on_the_results": {"notes": ["The zone's boundary is listed only where a wave doubles the cell. The softest mode there has 49% of its kinetic energy on Sb, 21% on Zn, 13% on Ca and 12% on As, and moves the atoms mostly along c. Sb moves furthest.", "The spectrum has no gap wider than 6 cm⁻¹."]}, "run_times": {"this_property": ["r²SCAN+rVV10 single point, 81 runs: from 14 s (10 atoms, 256 k-points) to 2.5 min (20 atoms, 128 k-points) on 16 vCPUs, summing to 73 min.", "r²SCAN DFPT permittivity and Born charges with their ground state (10 atoms, 160 k-points, further k-points of its own for the field's response): 66 s on 16 vCPUs (AMD EPYC).", "phonopy, phonon spectrum and thermal properties from given force constants (10 atoms): 4 s on 4 vCPUs (AMD EPYC).", "phonopy, phonon density of states from given force constants (10 atoms): 3 s on 4 vCPUs (AMD EPYC).", "phonopy, phonon dispersion from given force constants (10 atoms): 3 s on 4 vCPUs (AMD EPYC).", "Together these used 20 vCPU-hours."]}}